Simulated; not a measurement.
{"formula": "Mg2Ag6Zn3", "space_group": "C2/m", "property": "electric field gradients and quadrupole couplings", "method": {"name": "r²SCAN", "program": "dft", "known_error": "In our tests on 74 crystals, 83 quadrupole couplings of various elements lay typically 10% from the measured ones, and within 25% four times in five, though small ones can be far off."}, "notes": ["The gradients are for atoms at rest. Vzz is the tensor's principal value of largest size. A coupling is the size of eQVzz/h, for the isotope's tabulated quadrupole moment Q (Stone, IAEA, INDC(NDS)-0833, 2021). A site's number counts its element's sites in the structure's order."], "caution": "Some of these results are doubtful; see the notes after them.", "values": {"sites": {"Mg": {"Vzz_1e21_V_per_m2": -0.76, "asymmetry": 0.61, "isotope": "25Mg", "quadrupole_coupling_size_MHz": 3.65, "highest_NQR_line_MHz": 1.03}, "Ag1": {"Vzz_1e21_V_per_m2": 2.16, "asymmetry": 0.57}, "Ag2": {"Vzz_1e21_V_per_m2": 5.03, "asymmetry": 0.81}, "Zn1": {"Vzz_1e21_V_per_m2": -3.78, "asymmetry": 0.89, "Vzz_axis": "along b", "isotope": "67Zn", "quadrupole_coupling_size_MHz": 11.2, "highest_NQR_line_MHz": 3.01}, "Zn2": {"Vzz_1e21_V_per_m2": -1.53, "asymmetry": 0.2, "Vzz_axis": "at 36° to its shortest bond (to Ag)", "isotope": "67Zn", "quadrupole_coupling_size_MHz": 4.51, "highest_NQR_line_MHz": 1.34}}}, "structure": {"cell": {"a": 6.133, "b": 7.342, "c": 8.406, "beta": 100.55}, "sites": [["Mg", "4i", 0.2653, 0, 0.1845], ["Ag", "4g", 0, 0.2717, 0], ["Ag", "8j", 0.1051, 0.2978, 0.3572], ["Zn", "2c", 0, 0, 0.5], ["Zn", "4i", 0.1831, 0, 0.8263]], "relaxed_in": "r²SCAN", "starting_structure": "a calculated one from the Alexandria database"}, "ground_state": {"method": "r²SCAN", "program": "dft", "energy_above_hull_meV_per_atom": 57, "magnetic_order": "none"}, "notes_on_the_results": {"notes": ["At Mg, Ag1 and Ag2, a coarser mesh of k-points may change the gradient by up to a quarter, or by 0.04 × 10²¹ V/m² where it is small.", "Where the asymmetry is near 1, Vzz's sign and axis say little."]}, "run_times": {"this_property": ["r²SCAN single point with electric field gradients, 2 runs (11 atoms): 17 s (540 k-points) and 33 s (1,152 k-points) on 16 vCPUs (AMD EPYC)."]}}